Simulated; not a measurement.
{"formula": "Ba3CaTi2O8", "space_group": "P-3m1", "property": "electronic permittivity and Born charges", "method": {"name": "HSE06 perturbation theory, with the ions held, on the structure from r²SCAN", "program": "dft", "known_error": "In our tests of HSE06 on 19 crystals without moments, the electronic permittivity was typically 2% from the measured one, and at worst 35% too low."}, "notes": ["The indices and the reflectance, at normal incidence, hold well below the gap and above the vibrations, and the polarisability is by Clausius and Mossotti's relation. A single permittivity is a mean over directions, and the single index and the reflectance follow from the mean electronic permittivity. The principal indices are listed lowest first, and the birefringence is their spread.", "Tensors have x along a and y in the plane of a and b, and a Born tensor is that of the atom at its site's listed position, with a row for each direction of the field. An element's sites are numbered in the structure's order.", "The remaining notes are on the crystal's structure and ground state.", "In a wide-gap oxide of Ti, V, Nb, Ta, Mo or W, the gap in r²SCAN is typically 0 to 15% below the measured edge of absorption, by our tests."], "caution": "Some of these results are doubtful; see the notes after them.", "values": {"electronic_permittivity": 3.52, "refractive_index": 1.88, "principal_refractive_indices": [1.842, 1.842, 1.941], "birefringence": 0.099, "reflectance_below_the_gap": 0.093, "electronic_polarisability_Å3_per_formula_unit": 25.4, "electronic_permittivity_tensor": [[3.39, 0, 0], [0, 3.39, 0], [0, 0, 3.77]], "born_charges_e": [{"site": "Ba1", "mean": 2.69, "tensor": [[2.72, 0, 0], [0, 2.72, 0], [0, 0, 2.64]]}, {"site": "Ba2", "mean": 2.78, "tensor": [[2.47, 0, 0], [0, 2.47, 0], [0, 0, 3.38]]}, {"site": "Ca", "mean": 2.83, "tensor": [[2.74, 0, 0], [0, 2.74, 0], [0, 0, 3.02]]}, {"site": "Ti", "mean": 3.49, "tensor": [[3.21, 0, 0], [0, 3.21, 0], [0, 0, 4.05]]}, {"site": "O1", "mean": -2.26, "tensor": [[-1.27, 0, 0], [0, -1.27, 0], [0, 0, -4.22]]}, {"site": "O2", "mean": -2.26, "tensor": [[-2.71, 0.57, -0.53], [0.57, -2.05, 0.3], [-0.56, 0.32, -2.01]]}]}, "structure": {"cell": {"a": 5.973, "c": 7.56}, "sites": [["Ba", "1a", 0, 0, 0], ["Ba", "2d", "1/3", "2/3", 0.3462], ["Ca", "1b", 0, 0, 0.5], ["Ti", "2d", "1/3", "2/3", 0.79], ["O", "2d", "1/3", "2/3", 0.0252], ["O", "6i", 0.1717, 0.8283, 0.6937]], "relaxed_in": "r²SCAN", "starting_structure": "a calculated one from the Alexandria database"}, "ground_state": {"method": "r²SCAN", "program": "dft", "energy_above_hull_meV_per_atom": 9, "magnetic_order": "none"}, "notes_on_the_results": {"notes": ["The structure's stability wasn't tested in HSE06. In r²SCAN a vibration at Γ is imaginary, at 79i cm⁻¹."]}, "run_times": {"this_property": ["HSE06 single point (14 atoms, 18 k-points): 10 s on 16 vCPUs (AMD EPYC).", "HSE06 DFPT permittivity and Born charges with their ground state (14 atoms, 18 k-points, further k-points of its own for the field's response): 43 s on 16 vCPUs (AMD EPYC).", "Together these used 14 vCPU-minutes."]}}